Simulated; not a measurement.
{"formula": "La2Fe", "space_group": "Pnma", "property": "orbital make-up of the electronic states", "method": {"name": "r²SCAN, with Löwdin's projections of the states", "program": "our DFT code", "known_error": "In our tests on 61 crystals, our DFT code and VASP agreed within 0.05 eV on a centre and 1 point on a share nine times in ten, but another choice of orbitals often changes a share by 10 to 60% of itself, and typically moves a centre by 0.1 eV, or by 0.3 for an early metal's d and 0.7 for a metal's p."}, "notes": ["Our DFT code projects the states on free atoms' orbitals, made orthogonal by Löwdin's method, and our own script averages over energy, so counts and shares are approximate.", "A shell's centre is the mean energy of the middle 80% of its filled states, over all its element's atoms, and its marks are the means around their 10% and 90% points. Its count includes its share of the bonds, so a formally empty shell has one too.", "Energies are from the Fermi level, and states are counted down to −12 eV, or −17 for La 5d. A shell may have gaps between its marks, so its centre is a mean and needn't be a level. Weight in a distant band can pull a mark far out, and the centre too.", "Densities of states are of both spins, and are converged to about 5%, except beside narrow peaks and in dips. Those at the Fermi level are averaged over about 0.1 eV, so beside a steep edge they take in its tail.", "The rest of the states lies in shells that aren't named, such as most elements' outer s, or in no orbital, as between the atoms. Most metals' empty p shells aren't projected on, so their neighbours' counts and shares take in part of that weight.", "The d shell of La is wide enough to take in part of the neighbours' states, so its weight in the filled states and at the Fermi level can be too high.", "The f shell of La is empty in the free atom, so its count is mixed in from other states, and its weight in the filled states and at the Fermi level depends much on the projection.", "The remaining notes are on the crystal's structure and ground state.", "r²SCAN puts the magnetic metals Cr, Fe and Co too low in energy beside many of their compounds, so one that has been made can seem unstable, most of all where that element is among its competing phases.", "r²SCAN can give a metal moments that are too large, or that the real one lacks, and can choose the wrong order."], "structure": {"cell": {"a": 7.543, "b": 5.175, "c": 8.672}, "sites": [["La", "4c", 0.0289, 0.25, 0.1644], ["La", "4c", 0.1317, 0.25, 0.6026], ["Fe", "4c", 0.2556, 0.25, 0.9088]], "relaxed_in": "r²SCAN", "starting_structure": "a calculated one from the Alexandria database"}, "values": {"filled_shells": {"La 5d": {"electrons_per_atom": 2.4, "centre_eV": -1.38, "lower_mark_eV": -2.9, "upper_mark_eV": -0.3}, "La 4f": {"electrons_per_atom": 0.2, "centre_eV": -1.09, "lower_mark_eV": -2.8, "upper_mark_eV": -0.2}, "Fe 3d": {"electrons_per_atom": 6.7, "centre_eV": -2.37, "lower_mark_eV": -3.3, "upper_mark_eV": -0.7}}, "states_at_the_fermi_level_per_eV_per_atom": 0.83, "mean_states_per_eV_per_atom_in_ranges_from_the_fermi_level": {"−1.5 to 0 eV": 1.38, "−0.3 to 0 eV": 0.82, "0 to 0.3 eV": 1.06, "0 to 1.5 eV": 1.37}, "shares_at_the_fermi_level_percent": {"La 5d": 58, "Fe 3d": 22, "La 4f": 7, "the rest": 13}, "states_at_the_fermi_level_per_eV_per_atom_of_its_element": {"La 5d": 0.72, "La 4f": 0.085, "Fe 3d": 0.55}}, "ground_state": {"method": "r²SCAN", "program": "our DFT code", "energy_above_hull_meV_per_atom": 205, "magnetic_order": "antiferromagnetic"}, "notes_on_the_results": {"notes": ["Within 1.5 eV of the Fermi level the density of states, per eV and atom and averaged over about 0.1 eV, is highest (2.31) at +1.35 eV. Within 1.5 eV of the Fermi level it is lowest (0.78) at −0.10 eV."]}, "run_times": {"this_property": ["Our DFT code, r²SCAN single point with density of states (12 atoms, 140 k-points, 936-point k-mesh for the density of states, spin-polarised): 7.0 min on 16 vCPUs (Intel Xeon)."]}}